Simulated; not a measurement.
{"formula": "WSb2O6", "space_group": "P2_1", "property": "phonon spectrum", "method": {"name": "harmonic phonons by finite displacements in r²SCAN", "program": "The DFT code for the forces and phonopy 4.13 for the interpolation, with our own scripts for the force constants and sums", "known_error": "In our tests of r²SCAN on insulators without moments, the highest optical frequency at Γ, without any longitudinal shift, was typically 1.3% from the measured one (91 crystals) and the entropy at 298 K 1.2% (62), with nine in ten within about 6 and 4%, but one soft polar mode was 30% too low."}, "notes": ["The force constants are from frozen waves at 8 distinct wavevectors, on a superlattice that is at least 9 Å across.", "The LO–TO splitting is from Born charges and ε∞ found by perturbation theory with r²SCAN.", "The optical frequencies at Γ are without the shift of the longitudinal modes.", "On a superlattice under 10 Å across the displacements may be off by 5% or more, since it has few of the long waves on which they rest.", "The sums over the modes are given whether or not the crystal survives to each temperature, and leave out anharmonicity and thermal expansion.", "An instability between the calculated wavevectors could be missed, as could a weak one to a uniform strain.", "The Debye temperature is that of a Debye spectrum with the same mean frequency, and can lie far from the usual one, which rests on the sound waves.", "The dispersion's lines are in the reciprocal axes of the conventional cell, and run from Γ up to the wave that doubles the primitive cell. A point with * is interpolated, which is least sure for the lowest branches, and can make a real mode imaginary. At ζ = 0 the longitudinal modes have their shift for that direction. On a superlattice under 10 Å across, a low mode with * can be off by half or more, as one was in our test of HfVGe.", "Wavevectors q are in the reciprocal axes of the conventional cell.", "The values leave out spin–orbit coupling.", "The remaining notes are on the crystal's structure and ground state.", "The gap in r²SCAN is typically 20 to 30% too narrow, by our tests."], "values": {"has_imaginary_modes": false, "highest_frequency_cm-1": 982, "optical_frequencies_at_gamma_cm-1": [51, 63, 80, 88, 94, 107, 112, 131, 132, 149, 159, 169, 169, 178, 183, 190, 197, 217, 222, 244, 252, 258, 264, 289, 298, 304, 325, 331, 334, 343, 373, 379, 418, 421, 434, 438, 459, 483, 497, 538, 574, 605, 651, 666, 674, 701, 711, 717, 790, 831, 981], "highest_longitudinal_frequency_at_gamma_cm-1": 982, "frequencies_at_zone_boundary_cm-1": {"q = (0, 0, 1/2)": [25, 36, 42, 54, 61, 84, 89, 94, 101, 125, 130, 152, 156, 159, 162, 166, 190, 195, 196, 204, 218, 230, 240, 248, 255, 269, 292, 300, 310, 321, 332, 334, 336, 373, 424, 426, 428, 441, 453, 481, 496, 534, 581, 591, 604, 634, 653, 700, 703, 707, 790, 807, 831, 982], "q = (1/2, 1/2, 1/2)": [44, 44, 72, 72, 87, 87, 93, 93, 136, 136, 138, 138, 161, 161, 173, 173, 179, 179, 200, 200, 230, 230, 250, 250, 272, 272, 290, 290, 319, 319, 348, 348, 360, 360, 393, 393, 425, 425, 448, 448, 493, 493, 562, 562, 647, 647, 668, 668, 691, 691, 744, 744, 944, 944], "q = (0, 1/2, 0)": [49, 49, 66, 66, 94, 94, 102, 102, 108, 108, 122, 122, 166, 166, 177, 177, 186, 186, 205, 205, 231, 231, 240, 240, 264, 264, 294, 294, 308, 308, 334, 334, 393, 393, 413, 413, 419, 419, 462, 462, 493, 493, 561, 561, 625, 625, 694, 694, 724, 724, 735, 735, 938, 938], "q = (1/2, 0, 0)": [51, 51, 69, 72, 96, 96, 106, 110, 121, 122, 141, 141, 155, 156, 162, 168, 173, 173, 206, 214, 227, 232, 251, 255, 272, 274, 286, 289, 301, 316, 341, 341, 368, 383, 392, 403, 412, 425, 451, 451, 491, 493, 572, 587, 626, 634, 699, 702, 725, 727, 756, 772, 935, 941], "q = (0, 1/2, 1/2)": [53, 53, 63, 63, 88, 88, 102, 102, 108, 108, 136, 136, 165, 165, 172, 172, 179, 179, 202, 202, 230, 230, 240, 240, 260, 260, 293, 293, 300, 300, 349, 349, 384, 384, 408, 408, 417, 417, 444, 444, 494, 494, 565, 565, 628, 628, 689, 689, 724, 724, 738, 738, 937, 937], "q = (1/2, 1/2, 0)": [58, 58, 63, 63, 84, 84, 103, 103, 115, 115, 139, 139, 165, 165, 178, 178, 184, 184, 204, 204, 218, 218, 258, 258, 273, 273, 293, 293, 320, 320, 354, 354, 361, 361, 396, 396, 419, 419, 474, 474, 490, 490, 581, 581, 600, 600, 679, 679, 706, 706, 738, 738, 944, 944], "q = (1/2, 0, 1/2)": [63, 68, 68, 74, 92, 92, 97, 107, 108, 119, 135, 141, 156, 163, 169, 172, 175, 182, 200, 201, 233, 244, 250, 254, 269, 280, 284, 291, 310, 318, 318, 332, 365, 385, 403, 415, 423, 425, 467, 472, 490, 492, 558, 565, 636, 640, 709, 713, 719, 719, 752, 770, 934, 941]}, "dispersion_cm-1": {"(ζ, 0, 0)": {"ζ = 0": [0, 0, 0, 55, 63, 80, 88, 95, 110, 112, 131, 133, 156, 159, 169, 169, 178, 190, 195, 197, 217, 232, 246, 252, 264, 276, 289, 304, 307, 325, 333, 343, 366, 379, 384, 419, 421, 434, 438, 459, 483, 497, 574, 576, 605, 666, 673, 701, 711, 716, 790, 814, 831, 981], "ζ = 1/4*": [32, 42, 59, 62, 82, 90, 92, 102, 113, 124, 129, 141, 151, 156, 166, 170, 180, 186, 189, 200, 228, 236, 248, 258, 261, 275, 287, 296, 315, 320, 327, 344, 368, 379, 391, 408, 420, 429, 444, 457, 487, 495, 570, 586, 612, 650, 689, 706, 713, 719, 775, 784, 883, 972], "ζ = 1/2": [51, 51, 69, 72, 96, 96, 106, 110, 121, 122, 141, 141, 155, 156, 162, 168, 173, 173, 206, 214, 227, 232, 251, 255, 272, 274, 286, 289, 301, 316, 341, 341, 368, 383, 392, 403, 412, 425, 451, 451, 491, 493, 572, 587, 626, 634, 699, 702, 725, 727, 756, 772, 935, 941]}, "(0, ζ, 0)": {"ζ = 0": [0, 0, 0, 50, 70, 80, 89, 94, 107, 114, 132, 135, 149, 160, 169, 172, 178, 183, 194, 197, 222, 222, 244, 255, 257, 264, 295, 298, 312, 331, 334, 336, 373, 376, 384, 418, 425, 434, 459, 479, 483, 497, 538, 582, 606, 651, 674, 682, 711, 717, 783, 824, 835, 981], "ζ = 1/4*": [27, 39, 53, 64, 64, 85, 94, 95, 114, 124, 129, 139, 153, 156, 173, 175, 178, 183, 198, 209, 220, 224, 239, 251, 262, 269, 287, 290, 321, 327, 328, 335, 381, 384, 395, 414, 425, 428, 458, 474, 488, 495, 545, 576, 609, 655, 674, 691, 695, 730, 758, 776, 890, 970], "ζ = 1/2": [49, 49, 66, 66, 94, 94, 102, 102, 108, 108, 122, 122, 166, 166, 177, 177, 186, 186, 205, 205, 231, 231, 240, 240, 264, 264, 294, 294, 308, 308, 334, 334, 393, 393, 413, 413, 419, 419, 462, 462, 493, 493, 561, 561, 625, 625, 694, 694, 724, 724, 735, 735, 938, 938]}, "(0, 0, ζ)": {"ζ = 0": [0, 0, 0, 61, 63, 80, 88, 96, 112, 131, 132, 149, 155, 159, 169, 178, 180, 186, 190, 197, 217, 226, 252, 252, 258, 264, 289, 299, 304, 325, 334, 338, 343, 379, 418, 421, 427, 438, 441, 483, 497, 534, 574, 590, 605, 652, 666, 674, 701, 717, 790, 806, 831, 982], "ζ = 1/4*": [16, 20, 38, 54, 59, 83, 88, 95, 110, 131, 132, 143, 153, 162, 166, 171, 187, 189, 196, 200, 219, 225, 246, 252, 257, 265, 290, 300, 306, 328, 329, 334, 341, 376, 423, 424, 426, 441, 446, 482, 496, 534, 577, 590, 605, 645, 654, 690, 701, 714, 790, 806, 831, 982], "ζ = 1/2": [25, 36, 42, 54, 61, 84, 89, 94, 101, 125, 130, 152, 156, 159, 162, 166, 190, 195, 196, 204, 218, 230, 240, 248, 255, 269, 292, 300, 310, 321, 332, 334, 336, 373, 424, 426, 428, 441, 453, 481, 496, 534, 581, 591, 604, 634, 653, 700, 703, 707, 790, 807, 831, 982]}}, "density_of_states": {"bin_width_cm-1": 50, "percent_of_modes": [3, 11, 9, 13, 7, 9, 8, 4, 7, 6, 0, 4, 3, 4, 5, 2, 0, 0, 2, 1]}, "mean_frequency_cm-1": 348, "mean_frequency_by_element_cm-1": {"W": 198, "Sb": 155, "O": 437}, "debye_temperature_of_the_mean_frequency_K": 667, "widest_gap_cm-1": 7, "branch_groups": [{"branches": 52, "range_cm-1": [0, 824], "kinetic_energy_percent": {"O": 65, "Sb": 23, "W": 11}}, {"branches": 2, "range_cm-1": [831, 982], "kinetic_energy_percent": {"O": 97}}], "zero_point_energy_meV_per_atom": 64.7, "vibrational_free_energy_meV_per_atom": {"50 K": 64, "100 K": 62, "200 K": 51, "298 K": 32, "600 K": -63, "1000 K": -244}, "vibrational_entropy_J_per_K_mol_atoms": {"50 K": 2.2, "100 K": 6.6, "200 K": 15.2, "298 K": 22.2, "600 K": 37.1, "1000 K": 49.3}, "isochoric_heat_capacity_J_per_K_mol_atoms": {"50 K": 4.0, "100 K": 9.1, "200 K": 15.7, "298 K": 19.2, "600 K": 23.1, "1000 K": 24.2}, "isochoric_specific_heat_at_298_K_J_per_g_K": 0.33, "mean_on_site_force_constant_N_per_m": {"W": 696, "Sb": 273, "O": 227}, "rms_displacement_along_one_axis_at_298_K_Å": {"W": 0.071, "Sb": 0.093, "O": 0.1}, "rms_displacement_along_one_axis_at_0_K_Å": {"W": 0.028, "Sb": 0.037, "O": 0.059}, "rms_displacement_by_axis_at_298_K_Å": {"W": {"a": 0.066, "b": 0.073, "c": 0.072}, "Sb": {"a": 0.089, "b": 0.095, "c": 0.097}, "O": {"a": 0.094, "b": 0.112, "c": 0.094}}}, "measured": ["Measured on Sb2WO6 (P-1): highest zone-centre phonon 884 cm⁻¹ (nanostructure, 295 K, Raman)."], "structure": {"cell": {"a": 5.578, "b": 4.989, "c": 9.289, "beta": 96.79}, "sites": [["W", "2a", 0.2432, 0, 0.4904], ["Sb", "2a", 0.1155, 0.5091, 0.1679], ["Sb", "2a", 0.3862, 0.4025, 0.8311], ["O", "2a", 0.0331, 0.6838, 0.5588], ["O", "2a", 0.1108, 0.2736, 0.9338], ["O", "2a", 0.2337, 0.8064, 0.3153], ["O", "2a", 0.2699, 0.096, 0.6877], ["O", "2a", 0.3861, 0.6452, 0.0618], ["O", "2a", 0.463, 0.2372, 0.443]], "relaxed_in": "r²SCAN", "starting_structure": "a calculated one from the Materials Project"}, "ground_state": {"method": "r²SCAN", "program": "dft", "energy_above_hull_meV_per_atom": 0, "magnetic_order": "none"}, "notes_on_the_results": {"notes": ["The zone's boundary is listed only where a wave doubles the cell. The softest mode there has 47% of its kinetic energy on Sb, 40% on W and 13% on O, and moves the atoms mostly along b."]}, "run_times": {"this_property": ["r²SCAN single point (18 atoms, 96 k-points): 43 s on 4 vCPUs (Intel Xeon).", "r²SCAN single point, 243 runs: from 8 s (18 atoms, 96 k-points) to 82 s (36 atoms, 48 k-points) on 16 vCPUs (Intel Xeon), summing to 1.8 h.", "r²SCAN DFPT permittivity and Born charges with their ground state (18 atoms, 60 k-points, further k-points of its own for the field's response): 46 s on 16 vCPUs (Intel Xeon).", "phonopy, phonon spectrum and thermal properties from given force constants (18 atoms): 7 s on 4 vCPUs (AMD EPYC).", "phonopy, phonon density of states from given force constants (18 atoms): 3 s on 4 vCPUs (AMD EPYC).", "phonopy, phonon dispersion from given force constants (18 atoms): 1 s on 4 vCPUs (AMD EPYC).", "Together these used 29 vCPU-hours."]}}